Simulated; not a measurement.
{"series": "on α-cristobalite SiO₂(101) with 4.9 single silanols per nm²: MF₄ binds at O–H and loses F as HF", "what_changes": "the central atom M", "about": "These values are gathered from the members' own records, and the series may have further members that aren't given here. A pair of members is compared in the methods that have both. The methods disagree on it if two put it in opposite orders, each by more than any stated margin, and it's otherwise too close to tell if one is within that margin. Signs are counted likewise. A percentage is null where the mean size is within the margin. Agreement between methods doesn't show that they're right.", "quantities": [{"quantity": "the barrier from the lowest earlier minimum on the surface to the saddle, in eV", "methods_and_checks": ["Plane-wave PAW DFT on slabs in VASP 6.6.1, with no zero-point terms. A learned potential proposed the structures, r²SCAN+rVV10 converged them, and any other method is a single point on those. This sort of step missed our check against measurements. Against 4 measured apparent activation energies, of silanes with silica's OH and of water with Al–CH₃, with zero-point terms added, r²SCAN+rVV10 was off by 0.27 eV on average (31% of their mean size), and too low in 2. On the same structures the error was 0.26 eV (30%) in HSE06-D3(BJ), 0.28 eV (33%) in rev-vdW-DF2, 0.48 eV (56%) in RPBE. Of 5 differences over 0.3 eV between those cases, r²SCAN+rVV10 had the right sign in 3, and was off by 0.45 eV (55%) on average. One reference was measured in supercritical CO₂, and one is our slope through two measured rates. No barrier of a metal precursor, or on a nitride, was checked. As a rough test of energies, one molecule's ligand exchanges in r²SCAN+rVV10 released this share of a whole cycle's measured heat, which includes the film's condensation: 72% for Al₂O₃. These checks, and any counts of repeated searches, are from calculations in our DFT code, another code. On our DFT code's structures for 81 cases, VASP's barriers and energies differed from that code's by a mean 0.016 eV in r²SCAN+rVV10 (1.4% of their mean size), by 0.009 eV or less in HSE06-D3(BJ) and RPBE (under 1%), and by 0.031 eV in rev-vdW-DF2 (3%). In the 38 quickest of 64 cases that were repeated whole, r²SCAN+rVV10's values differed by a median 0.013 eV (1%). But three of those searches ended with another path or site, and had values up to fourfold, or 1.5 eV, apart. RPBE has no dispersion term, so can put a state that dispersion binds, as it does a large adsorbed molecule, far too high. The methods' agreement is therefore also counted without it. A value “on a cluster” is a hybrid's on the slab, corrected to the named method on a cluster that is cut from it, and so isn't independent of that hybrid's."], "members": [{"member": "Ge", "note": "Only a part of the step has a saddle."}, {"member": "Si", "r²SCAN+rVV10": 0.79, "CCSD(T) on a cluster": 1.0, "HSE06-D3(BJ)": 0.86, "rev-vdW-DF2": 0.77, "RPBE": 1.24, "ωB97M-V on a cluster": 0.88}, {"member": "Ti", "r²SCAN+rVV10": 0.76, "HSE06-D3(BJ)": 0.83, "rev-vdW-DF2": 0.7, "RPBE": 0.91, "ωB97M-V on a cluster": 0.9}], "agreement": {"margin": 0.03, "all methods but CCSD(T) on a cluster and RPBE and ωB97M-V on a cluster": {"on_each_member's_sign": {"agree": 2, "disagree": 0}, "on_each_pair's_order": {"agree": 0, "disagree": 0, "too_close_to_tell": 1}}, "all methods": {"on_each_member's_sign": {"agree": 2, "disagree": 0}, "on_each_pair's_order": {"agree": 0, "disagree": 0, "too_close_to_tell": 1}}, "HSE06-D3(BJ) against r²SCAN+rVV10": {"on_each_member's_sign": {"agree": 2, "disagree": 0}, "on_each_pair's_order": {"agree": 0, "disagree": 0, "too_close_to_tell": 1}, "mean_difference": 0.07, "mean_absolute_difference_as_percent_of_the_mean_size": 9.0, "mean_absolute_difference_in_changes_between_members_as_percent_of_their_mean_size": 0.0}, "rev-vdW-DF2 against r²SCAN+rVV10": {"on_each_member's_sign": {"agree": 2, "disagree": 0}, "on_each_pair's_order": {"agree": 0, "disagree": 0, "too_close_to_tell": 1}, "mean_difference": -0.04, "mean_absolute_difference_as_percent_of_the_mean_size": 5.2, "mean_absolute_difference_in_changes_between_members_as_percent_of_their_mean_size": 133.3}, "RPBE against r²SCAN+rVV10": {"on_each_member's_sign": {"agree": 2, "disagree": 0}, "on_each_pair's_order": {"agree": 0, "disagree": 0, "too_close_to_tell": 1}, "mean_difference": 0.3, "mean_absolute_difference_as_percent_of_the_mean_size": 38.7, "mean_absolute_difference_in_changes_between_members_as_percent_of_their_mean_size": 1000.0}, "ωB97M-V on a cluster against r²SCAN+rVV10": {"on_each_member's_sign": {"agree": 2, "disagree": 0}, "on_each_pair's_order": {"agree": 0, "disagree": 0, "too_close_to_tell": 1}, "mean_difference": 0.115, "mean_absolute_difference_as_percent_of_the_mean_size": 14.8, "mean_absolute_difference_in_changes_between_members_as_percent_of_their_mean_size": 166.7}}}, {"quantity": "the largest rise on the whole way from the reactants to the products, any desorption included, in eV", "methods_and_checks": ["Plane-wave PAW DFT on slabs in VASP 6.6.1, with no zero-point terms. A learned potential proposed the structures, r²SCAN+rVV10 converged them, and any other method is a single point on those. This sort of step missed our check against measurements. Against 4 measured apparent activation energies, of silanes with silica's OH and of water with Al–CH₃, with zero-point terms added, r²SCAN+rVV10 was off by 0.27 eV on average (31% of their mean size), and too low in 2. On the same structures the error was 0.26 eV (30%) in HSE06-D3(BJ), 0.28 eV (33%) in rev-vdW-DF2, 0.48 eV (56%) in RPBE. Of 5 differences over 0.3 eV between those cases, r²SCAN+rVV10 had the right sign in 3, and was off by 0.45 eV (55%) on average. One reference was measured in supercritical CO₂, and one is our slope through two measured rates. No barrier of a metal precursor, or on a nitride, was checked. As a rough test of energies, one molecule's ligand exchanges in r²SCAN+rVV10 released this share of a whole cycle's measured heat, which includes the film's condensation: 72% for Al₂O₃. These checks, and any counts of repeated searches, are from calculations in our DFT code, another code. On our DFT code's structures for 81 cases, VASP's barriers and energies differed from that code's by a mean 0.016 eV in r²SCAN+rVV10 (1.4% of their mean size), by 0.009 eV or less in HSE06-D3(BJ) and RPBE (under 1%), and by 0.031 eV in rev-vdW-DF2 (3%). In the 38 quickest of 64 cases that were repeated whole, r²SCAN+rVV10's values differed by a median 0.013 eV (1%). But three of those searches ended with another path or site, and had values up to fourfold, or 1.5 eV, apart. RPBE has no dispersion term, so can put a state that dispersion binds, as it does a large adsorbed molecule, far too high. The methods' agreement is therefore also counted without it. A value “on a cluster” is a hybrid's on the slab, corrected to the named method on a cluster that is cut from it, and so isn't independent of that hybrid's."], "members": [{"member": "Ge", "r²SCAN+rVV10": 0.63, "CCSD(T) on a cluster": 0.57, "HSE06-D3(BJ)": 0.52, "rev-vdW-DF2": 0.52, "RPBE": 0.8, "ωB97M-V on a cluster": 0.56}, {"member": "Si", "r²SCAN+rVV10": 0.79, "CCSD(T) on a cluster": 1.0, "HSE06-D3(BJ)": 0.86, "rev-vdW-DF2": 0.77, "RPBE": 1.31, "ωB97M-V on a cluster": 0.88}, {"member": "Ti", "r²SCAN+rVV10": 1.02, "HSE06-D3(BJ)": 0.83, "rev-vdW-DF2": 0.84, "RPBE": 0.91, "ωB97M-V on a cluster": 0.93}], "agreement": {"margin": 0.03, "all methods but CCSD(T) on a cluster and RPBE and ωB97M-V on a cluster": {"on_each_member's_sign": {"agree": 3, "disagree": 0}, "on_each_pair's_order": {"agree": 2, "disagree": 0, "too_close_to_tell": 1}}, "all methods": {"on_each_member's_sign": {"agree": 3, "disagree": 0}, "on_each_pair's_order": {"agree": 2, "disagree": 1}}, "HSE06-D3(BJ) against r²SCAN+rVV10": {"on_each_member's_sign": {"agree": 3, "disagree": 0}, "on_each_pair's_order": {"agree": 2, "disagree": 0, "too_close_to_tell": 1}, "mean_difference": -0.0767, "mean_absolute_difference_as_percent_of_the_mean_size": 15.2, "mean_absolute_difference_in_changes_between_members_as_percent_of_their_mean_size": 66.7}, "rev-vdW-DF2 against r²SCAN+rVV10": {"on_each_member's_sign": {"agree": 3, "disagree": 0}, "on_each_pair's_order": {"agree": 3, "disagree": 0}, "mean_difference": -0.103, "mean_absolute_difference_as_percent_of_the_mean_size": 12.7, "mean_absolute_difference_in_changes_between_members_as_percent_of_their_mean_size": 41.0}, "RPBE against r²SCAN+rVV10": {"on_each_member's_sign": {"agree": 3, "disagree": 0}, "on_each_pair's_order": {"agree": 2, "disagree": 1}, "mean_difference": 0.193, "mean_absolute_difference_as_percent_of_the_mean_size": 32.8, "mean_absolute_difference_in_changes_between_members_as_percent_of_their_mean_size": 161.5}, "ωB97M-V on a cluster against r²SCAN+rVV10": {"on_each_member's_sign": {"agree": 3, "disagree": 0}, "on_each_pair's_order": {"agree": 3, "disagree": 0}, "mean_difference": -0.0233, "mean_absolute_difference_as_percent_of_the_mean_size": 10.2, "mean_absolute_difference_in_changes_between_members_as_percent_of_their_mean_size": 46.2}, "CCSD(T) on a cluster against r²SCAN+rVV10": {"on_each_member's_sign": {"agree": 2, "disagree": 0}, "on_each_pair's_order": {"agree": 1, "disagree": 0}, "mean_difference": 0.075, "mean_absolute_difference_as_percent_of_the_mean_size": 19.0, "mean_absolute_difference_in_changes_between_members_as_percent_of_their_mean_size": 168.7}}}, {"quantity": "the saddle's energy from the gas, in eV", "methods_and_checks": ["Plane-wave PAW DFT on slabs in VASP 6.6.1, with no zero-point terms. A learned potential proposed the structures, r²SCAN+rVV10 converged them, and any other method is a single point on those. This sort of step missed our check against measurements. Against 4 measured apparent activation energies, of silanes with silica's OH and of water with Al–CH₃, with zero-point terms added, r²SCAN+rVV10 was off by 0.27 eV on average (31% of their mean size), and too low in 2. On the same structures the error was 0.26 eV (30%) in HSE06-D3(BJ), 0.28 eV (33%) in rev-vdW-DF2, 0.48 eV (56%) in RPBE. Of 5 differences over 0.3 eV between those cases, r²SCAN+rVV10 had the right sign in 3, and was off by 0.45 eV (55%) on average. One reference was measured in supercritical CO₂, and one is our slope through two measured rates. No barrier of a metal precursor, or on a nitride, was checked. As a rough test of energies, one molecule's ligand exchanges in r²SCAN+rVV10 released this share of a whole cycle's measured heat, which includes the film's condensation: 72% for Al₂O₃. These checks, and any counts of repeated searches, are from calculations in our DFT code, another code. On our DFT code's structures for 81 cases, VASP's barriers and energies differed from that code's by a mean 0.016 eV in r²SCAN+rVV10 (1.4% of their mean size), by 0.009 eV or less in HSE06-D3(BJ) and RPBE (under 1%), and by 0.031 eV in rev-vdW-DF2 (3%). In the 38 quickest of 64 cases that were repeated whole, r²SCAN+rVV10's values differed by a median 0.013 eV (1%). But three of those searches ended with another path or site, and had values up to fourfold, or 1.5 eV, apart. RPBE has no dispersion term, so can put a state that dispersion binds, as it does a large adsorbed molecule, far too high. The methods' agreement is therefore also counted without it. A value “on a cluster” is a hybrid's on the slab, corrected to the named method on a cluster that is cut from it, and so isn't independent of that hybrid's."], "members": [{"member": "Ge", "note": "Only a part of the step has a saddle."}, {"member": "Si", "r²SCAN+rVV10": 0.44, "CCSD(T) on a cluster": 0.7, "HSE06-D3(BJ)": 0.54, "rev-vdW-DF2": 0.52, "RPBE": 1.31, "ωB97M-V on a cluster": 0.54}, {"member": "Ti", "r²SCAN+rVV10": -0.33, "HSE06-D3(BJ)": -0.17, "rev-vdW-DF2": -0.08, "RPBE": 0.89, "ωB97M-V on a cluster": -0.2}], "agreement": {"margin": 0.03, "all methods but CCSD(T) on a cluster and RPBE and ωB97M-V on a cluster": {"on_each_member's_sign": {"agree": 2, "disagree": 0}, "on_each_pair's_order": {"agree": 1, "disagree": 0}}, "all methods": {"on_each_member's_sign": {"agree": 1, "disagree": 1}, "on_each_pair's_order": {"agree": 1, "disagree": 0}}, "HSE06-D3(BJ) against r²SCAN+rVV10": {"on_each_member's_sign": {"agree": 2, "disagree": 0}, "on_each_pair's_order": {"agree": 1, "disagree": 0}, "mean_difference": 0.13, "mean_absolute_difference_as_percent_of_the_mean_size": 33.8, "mean_absolute_difference_in_changes_between_members_as_percent_of_their_mean_size": 7.8}, "rev-vdW-DF2 against r²SCAN+rVV10": {"on_each_member's_sign": {"agree": 2, "disagree": 0}, "on_each_pair's_order": {"agree": 1, "disagree": 0}, "mean_difference": 0.165, "mean_absolute_difference_as_percent_of_the_mean_size": 42.9, "mean_absolute_difference_in_changes_between_members_as_percent_of_their_mean_size": 22.1}, "RPBE against r²SCAN+rVV10": {"on_each_member's_sign": {"agree": 1, "disagree": 1}, "on_each_pair's_order": {"agree": 1, "disagree": 0}, "mean_difference": 1.04, "mean_absolute_difference_as_percent_of_the_mean_size": 271.4, "mean_absolute_difference_in_changes_between_members_as_percent_of_their_mean_size": 45.5}, "ωB97M-V on a cluster against r²SCAN+rVV10": {"on_each_member's_sign": {"agree": 2, "disagree": 0}, "on_each_pair's_order": {"agree": 1, "disagree": 0}, "mean_difference": 0.115, "mean_absolute_difference_as_percent_of_the_mean_size": 29.9, "mean_absolute_difference_in_changes_between_members_as_percent_of_their_mean_size": 3.9}}}, {"quantity": "the adsorption energy, in eV", "methods_and_checks": ["Plane-wave PAW DFT on slabs in VASP 6.6.1, with no zero-point terms. A learned potential proposed the structures, r²SCAN+rVV10 converged them, and any other method is a single point on those. This sort of step missed our check against measurements. Against 4 measured apparent activation energies, of silanes with silica's OH and of water with Al–CH₃, with zero-point terms added, r²SCAN+rVV10 was off by 0.27 eV on average (31% of their mean size), and too low in 2. On the same structures the error was 0.26 eV (30%) in HSE06-D3(BJ), 0.28 eV (33%) in rev-vdW-DF2, 0.48 eV (56%) in RPBE. Of 5 differences over 0.3 eV between those cases, r²SCAN+rVV10 had the right sign in 3, and was off by 0.45 eV (55%) on average. One reference was measured in supercritical CO₂, and one is our slope through two measured rates. No barrier of a metal precursor, or on a nitride, was checked. As a rough test of energies, one molecule's ligand exchanges in r²SCAN+rVV10 released this share of a whole cycle's measured heat, which includes the film's condensation: 72% for Al₂O₃. These checks, and any counts of repeated searches, are from calculations in our DFT code, another code. On our DFT code's structures for 81 cases, VASP's barriers and energies differed from that code's by a mean 0.016 eV in r²SCAN+rVV10 (1.4% of their mean size), by 0.009 eV or less in HSE06-D3(BJ) and RPBE (under 1%), and by 0.031 eV in rev-vdW-DF2 (3%). In the 38 quickest of 64 cases that were repeated whole, r²SCAN+rVV10's values differed by a median 0.013 eV (1%). But three of those searches ended with another path or site, and had values up to fourfold, or 1.5 eV, apart. RPBE has no dispersion term, so can put a state that dispersion binds, as it does a large adsorbed molecule, far too high. The methods' agreement is therefore also counted without it. A value “on a cluster” is a hybrid's on the slab, corrected to the named method on a cluster that is cut from it, and so isn't independent of that hybrid's."], "members": [{"member": "Ge", "r²SCAN+rVV10": -0.74, "CCSD(T) on a cluster": -0.47, "HSE06-D3(BJ)": -0.53, "rev-vdW-DF2": -0.47, "RPBE": 0.29, "ωB97M-V on a cluster": -0.59}, {"member": "Si", "r²SCAN+rVV10": -0.35, "CCSD(T) on a cluster": -0.31, "HSE06-D3(BJ)": -0.31, "rev-vdW-DF2": -0.25, "RPBE": 0.08, "ωB97M-V on a cluster": -0.34}, {"member": "Ti", "r²SCAN+rVV10": -1.09, "HSE06-D3(BJ)": -1.0, "rev-vdW-DF2": -0.78, "RPBE": -0.02, "ωB97M-V on a cluster": -1.11}], "agreement": {"margin": 0.03, "all methods but CCSD(T) on a cluster and RPBE and ωB97M-V on a cluster": {"on_each_member's_sign": {"agree": 3, "disagree": 0}, "on_each_pair's_order": {"agree": 3, "disagree": 0}}, "all methods": {"on_each_member's_sign": {"agree": 0, "disagree": 2, "too_close_to_tell": 1}, "on_each_pair's_order": {"agree": 2, "disagree": 1}}, "HSE06-D3(BJ) against r²SCAN+rVV10": {"on_each_member's_sign": {"agree": 3, "disagree": 0}, "on_each_pair's_order": {"agree": 3, "disagree": 0}, "mean_difference": 0.113, "mean_absolute_difference_as_percent_of_the_mean_size": 15.6, "mean_absolute_difference_in_changes_between_members_as_percent_of_their_mean_size": 23.0}, "rev-vdW-DF2 against r²SCAN+rVV10": {"on_each_member's_sign": {"agree": 3, "disagree": 0}, "on_each_pair's_order": {"agree": 3, "disagree": 0}, "mean_difference": 0.227, "mean_absolute_difference_as_percent_of_the_mean_size": 31.2, "mean_absolute_difference_in_changes_between_members_as_percent_of_their_mean_size": 28.4}, "RPBE against r²SCAN+rVV10": {"on_each_member's_sign": {"agree": 0, "disagree": 2, "too_close_to_tell": 1}, "on_each_pair's_order": {"agree": 2, "disagree": 1}, "mean_difference": 0.843, "mean_absolute_difference_as_percent_of_the_mean_size": 116.1, "mean_absolute_difference_in_changes_between_members_as_percent_of_their_mean_size": 86.5}, "ωB97M-V on a cluster against r²SCAN+rVV10": {"on_each_member's_sign": {"agree": 3, "disagree": 0}, "on_each_pair's_order": {"agree": 3, "disagree": 0}, "mean_difference": 0.0467, "mean_absolute_difference_as_percent_of_the_mean_size": 8.3, "mean_absolute_difference_in_changes_between_members_as_percent_of_their_mean_size": 23.0}, "CCSD(T) on a cluster against r²SCAN+rVV10": {"on_each_member's_sign": {"agree": 2, "disagree": 0}, "on_each_pair's_order": {"agree": 1, "disagree": 0}, "mean_difference": 0.155, "mean_absolute_difference_as_percent_of_the_mean_size": 28.4, "mean_absolute_difference_in_changes_between_members_as_percent_of_their_mean_size": 59.0}}}, {"quantity": "the reaction energy, in eV", "methods_and_checks": ["Plane-wave PAW DFT on slabs in VASP 6.6.1, with no zero-point terms. A learned potential proposed the structures, r²SCAN+rVV10 converged them, and any other method is a single point on those. This sort of step missed our check against measurements. Against 4 measured apparent activation energies, of silanes with silica's OH and of water with Al–CH₃, with zero-point terms added, r²SCAN+rVV10 was off by 0.27 eV on average (31% of their mean size), and too low in 2. On the same structures the error was 0.26 eV (30%) in HSE06-D3(BJ), 0.28 eV (33%) in rev-vdW-DF2, 0.48 eV (56%) in RPBE. Of 5 differences over 0.3 eV between those cases, r²SCAN+rVV10 had the right sign in 3, and was off by 0.45 eV (55%) on average. One reference was measured in supercritical CO₂, and one is our slope through two measured rates. No barrier of a metal precursor, or on a nitride, was checked. As a rough test of energies, one molecule's ligand exchanges in r²SCAN+rVV10 released this share of a whole cycle's measured heat, which includes the film's condensation: 72% for Al₂O₃. These checks, and any counts of repeated searches, are from calculations in our DFT code, another code. On our DFT code's structures for 81 cases, VASP's barriers and energies differed from that code's by a mean 0.016 eV in r²SCAN+rVV10 (1.4% of their mean size), by 0.009 eV or less in HSE06-D3(BJ) and RPBE (under 1%), and by 0.031 eV in rev-vdW-DF2 (3%). In the 38 quickest of 64 cases that were repeated whole, r²SCAN+rVV10's values differed by a median 0.013 eV (1%). But three of those searches ended with another path or site, and had values up to fourfold, or 1.5 eV, apart. RPBE has no dispersion term, so can put a state that dispersion binds, as it does a large adsorbed molecule, far too high. The methods' agreement is therefore also counted without it. A value “on a cluster” is a hybrid's on the slab, corrected to the named method on a cluster that is cut from it, and so isn't independent of that hybrid's."], "members": [{"member": "Ge", "r²SCAN+rVV10": -0.17, "CCSD(T) on a cluster": -0.26, "HSE06-D3(BJ)": -0.23, "rev-vdW-DF2": -0.09, "RPBE": 0.15, "ωB97M-V on a cluster": -0.21}, {"member": "Si", "r²SCAN+rVV10": 0.03, "HSE06-D3(BJ)": -0.05, "rev-vdW-DF2": 0.07, "RPBE": 0.25}, {"member": "Ti", "r²SCAN+rVV10": -0.18, "HSE06-D3(BJ)": -0.25, "rev-vdW-DF2": -0.03, "RPBE": 0.44}], "agreement": {"margin": 0.03, "all methods but CCSD(T) on a cluster and RPBE and ωB97M-V on a cluster": {"on_each_member's_sign": {"agree": 1, "disagree": 1, "too_close_to_tell": 1}, "on_each_pair's_order": {"agree": 2, "disagree": 0, "too_close_to_tell": 1}}, "all methods": {"on_each_member's_sign": {"agree": 0, "disagree": 3}, "on_each_pair's_order": {"agree": 1, "disagree": 1, "too_close_to_tell": 1}}, "HSE06-D3(BJ) against r²SCAN+rVV10": {"on_each_member's_sign": {"agree": 2, "disagree": 0, "too_close_to_tell": 1}, "on_each_pair's_order": {"agree": 2, "disagree": 0, "too_close_to_tell": 1}, "mean_difference": -0.07, "mean_absolute_difference_as_percent_of_the_mean_size": 55.3, "mean_absolute_difference_in_changes_between_members_as_percent_of_their_mean_size": 9.5}, "rev-vdW-DF2 against r²SCAN+rVV10": {"on_each_member's_sign": {"agree": 1, "disagree": 0, "too_close_to_tell": 2}, "on_each_pair's_order": {"agree": 2, "disagree": 0, "too_close_to_tell": 1}, "mean_difference": 0.09, "mean_absolute_difference_as_percent_of_the_mean_size": 71.1, "mean_absolute_difference_in_changes_between_members_as_percent_of_their_mean_size": 52.4}, "RPBE against r²SCAN+rVV10": {"on_each_member's_sign": {"agree": 0, "disagree": 2, "too_close_to_tell": 1}, "on_each_pair's_order": {"agree": 1, "disagree": 1, "too_close_to_tell": 1}, "mean_difference": 0.387, "mean_absolute_difference_as_percent_of_the_mean_size": 305.3, "mean_absolute_difference_in_changes_between_members_as_percent_of_their_mean_size": 190.5}}}]}